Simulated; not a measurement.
{"formula": "Al2W3O12", "space_group": "Pbcn", "property": "the optical frequencies, with the atoms that move in each", "method": {"name": "lattice dynamics at Γ, starting from the crystal as relaxed in PBEsol", "program": "our DFT code", "run_in": "PBEsol", "as_run": ["Our DFT code calculated the vibrations at Γ by perturbation theory in PBEsol, for the relaxed crystal."], "in_general": "The harmonic frequencies at the zone centre of the primitive cell are calculated in the ground state's own method and magnetic order, for a metal or an insulator. They leave out the longitudinal shift, anharmonicity and the rest of the zone, so they can't show that a crystal is stable. Against 15 or more crystals' measurements, r²SCAN's and HSE06's highest frequency was typically 2 or 3% off, more if soft. Our DFT code gives the force constants, or VASP the forces on displaced atoms, from which our own scripts take them. The scripts impose the crystal's symmetry and the acoustic sum rule, and find the modes."}, "notes": ["Our DFT code calculated the vibrations at Γ by perturbation theory in PBEsol, for the relaxed crystal."], "values": {"lowest_optical_vibration_at_Γ_in_cm⁻¹": 31, "highest_vibration_at_Γ_without_the_longitudinal_shift_in_cm⁻¹": 1039}, "structure": {"cell": {"a": 12.676, "b": 9.092, "c": 9.182}, "sites": [["Al", "8d", 0.1189, 0.2502, 0.0338], ["W", "4c", 0, 0.5244, 0.25], ["W", "8d", 0.1445, 0.1048, 0.3817], ["O", "8d", 0.0215, 0.1838, 0.4292], ["O", "8d", 0.0657, 0.364, 0.8793], ["O", "8d", 0.0948, 0.411, 0.1623], ["O", "8d", 0.1389, 0.0882, 0.9094], ["O", "8d", 0.168, 0.1384, 0.1938], ["O", "8d", 0.245, 0.1834, 0.4914]], "relaxed_in": "PBEsol", "starting_structure": "a calculated one from the Materials Project"}, "notes_on_the_results": {"notes": ["Optical vibrations at Γ in cm⁻¹, each with the element that has the largest share of its kinetic energy: 31 (82% O), 51 (55% O), 56 (60% W), 57 (64% W), 63 (64% W), 68 (61% W), 68 (65% W), 70 (55% W), 70 (57% W), 73 (63% W), 74 (53% W), 78 (71% W), 87 (55% O), 87 (76% O), 89 (61% W), 90 (88% O), 91 (57% O), 92 (64% W), 93 (65% W), 99 (62% O), 99 (63% W), 101 (67% W), 105 (69% W), 105 (71% O), 110 (53% W), 112 (74% W), 114 (52% W), 117 (74% W), 118 (52% O), 123 (72% W), 124 (78% W), 125 (62% W), 125 (53% W), 128 (64% W), 129 (59% W), 129 (74% W), 131 (75% W), 146 (77% O), 150 (64% W), 153 (95% O), 153 (71% O), 156 (71% O), 159 (62% W), 159 (52% O), 160 (59% W), 170 (84% O), 177 (74% O), 187 (83% O), 191 (84% O), 192 (74% O), 196 (82% O), 202 (81% O), 202 (88% O), 204 (78% O), 208 (75% O), 212 (89% O), 218 (92% O), 219 (83% O), 226 (82% O), 226 (80% O), 228 (90% O), 232 (89% O), 235 (84% O), 240 (90% O), 241 (91% O), 258 (80% O), 260 (95% O), 261 (96% O), 263 (83% O), 267 (76% O), 267 (78% O), 271 (90% O), 271 (80% O), 274 (83% O), 277 (77% O), 279 (91% O), 284 (87% O), 284 (81% O), 284 (79% O), 286 (93% O), 288 (85% O), 290 (88% O), 291 (78% O), 291 (87% O), 292 (80% O), 292 (84% O), 296 (91% O), 301 (85% O), 301 (92% O), 302 (86% O), 309 (79% O), 310 (84% O), 311 (88% O), 315 (93% O), 321 (92% O), 323 (81% O), 323 (88% O), 324 (87% O), 329 (88% O), 333 (87% O), 333 (93% O), 337 (83% O), 338 (79% O), 338 (89% O), 338 (83% O), 341 (90% O), 344 (85% O), 345 (73% O), 350 (96% O), 352 (90% O), 354 (80% O), 356 (90% O), 358 (69% O), 360 (97% O), 364 (82% O), 365 (92% O), 367 (94% O), 375 (89% O), 376 (81% O), 376 (94% O), 377 (84% O), 377 (89% O), 378 (84% O), 380 (91% O), 380 (92% O), 383 (79% O), 383 (96% O), 390 (88% O), 392 (83% O), 417 (69% Al), 417 (77% Al), 423 (65% Al), 425 (76% Al), 426 (72% Al), 426 (71% Al), 429 (69% Al), 433 (62% Al), 433 (70% Al), 434 (67% Al), 435 (61% Al), 438 (67% Al), 439 (55% Al), 441 (58% Al), 445 (62% Al), 457 (59% Al), 459 (71% Al), 464 (69% Al), 464 (74% Al), 468 (56% Al), 468 (71% Al), 486 (71% Al), 500 (72% Al), 502 (71% Al), 833 (89% O), 835 (90% O), 837 (89% O), 838 (89% O), 839 (90% O), 844 (89% O), 847 (89% O), 847 (89% O), 848 (89% O), 849 (90% O), 857 (90% O), 878 (90% O), 881 (91% O), 882 (90% O), 884 (90% O), 887 (91% O), 891 (91% O), 892 (91% O), 893 (91% O), 894 (91% O), 894 (91% O), 898 (91% O), 899 (91% O), 899 (91% O), 900 (90% O), 907 (91% O), 908 (91% O), 908 (91% O), 909 (91% O), 982 (94% O), 982 (92% O), 987 (96% O), 999 (96% O), 1005 (96% O), 1015 (96% O), 1016 (96% O), 1016 (97% O), 1020 (98% O), 1021 (98% O), 1023 (95% O), 1024 (95% O), 1025 (97% O), 1027 (94% O), 1033 (97% O), 1033 (96% O), 1036 (98% O), 1038 (95% O), 1039 (100% O). In a polar crystal these are the transverse frequencies.", "Each element's frequency in cm⁻¹, if one of its atoms moved in every primitive cell, all in step, with the other atoms held, as a root mean square over sites and directions: Al 412, W 317 and O 573. The root mean square of all the frequencies at Γ, with the three acoustic ones as zero, is 519 cm⁻¹."]}, "run_times": {"this_calculation": ["Our DFT code, PBEsol DFPT Γ-point phonons with their ground state (68 atoms, 8 k-points): 3.0 min on 16 vCPUs (AMD EPYC)."]}}